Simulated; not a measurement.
{"material": "Pm-3m Fe₄N(111) on Fddd TiSi₂(001)", "family": "joints between two conductors", "design": {"substrate": "TiSi2", "film": "Fe4N", "fit": 1}, "method": "One abrupt interface between two stoichiometric slabs in vacuum, at 0 K, with the film strained to the substrate. Indices are on the axes of each space group's standard setting. Each crystal was relaxed beforehand in r²SCAN+rVV10 in VASP. The learned potential PET-MAD ranked its faces and endings, and with D3 chose the arrangement, and but for magnetic metals and some other magnets set the film's thinning and inner displacements and each slab's far face, which DFT holds as they are. r²SCAN+rVV10 in our DFT code (PAW, 480 eV, dipole correction) relaxed up to 6 Å on each side of the interface, and the same atoms of each slab alone, for up to three pairs of endings. The values are those of the pair with the highest work of separation less the cost of its two cuts, which is the potential's less what the bare slabs gain in DFT.", "check_against_measurements": {"summary": "The works were compared with published values for 30 pairs. The 6 pairs of solid elements, whose values rest on estimated surface energies, were 0.27 J/m² off (root mean square), but the 24 of a metal on a carbide, nitride or boride, mostly measured as liquid drops and then raised by 28% (the median by which the solid metals' calculated surface energies exceed their liquids' measured surface tensions), were 1.3 J/m² too high on average, and their differences hardly beat predicting none (1.15 against 1.26 J/m²). The work functions of 41 faces, nearly all of elements, were 0.31 eV off, and 0.11 eV too low on average. Works between other compounds, and the distance, are unchecked. About a fifth of the library was added after this comparison: most of its magnets, ordered alloys and semimetals, every crystal of over 24 atoms, and those with Pr, Nd or a noble gas.", "properties": {"work of separation": {"bar": "missed, with an error in a change of 1.18 J/m², against a bar of 0.45 and 1.44 for predicting no change", "least_change_taken_as_resolved": "1.45 J/m²"}, "contact potential": {"bar": "missed, with an error in a change of 0.41 eV, against a bar of 0.30 and 0.82 for predicting no change", "least_change_taken_as_resolved": "0.45 eV"}}}, "warnings": ["r²SCAN often makes a magnetic metal's moments too large, as it may Fe₄N's.", "Nothing tests whether the two crystals would react, or whether this interface could be grown. Other faces, endings or oxygen contents can give very different values."], "substrate": {"formula": "TiSi2", "space_group": "Fddd", "lattice_lengths_A": [4.777, 8.226, 8.508], "face": "(001)", "cells_in_the_ending": 1, "outer_planes_before_relaxing": "TiSi₂, TiSi₂ at 2.1 Å", "bare_work_function_eV": 3.62}, "film": {"formula": "Fe4N", "space_group": "Pm-3m", "lattice_lengths_A": [3.789, 3.789, 3.789], "face": "(111)", "cells_in_the_ending": 1, "outer_planes_before_relaxing": "Fe₄, N at 1.1 Å, Fe₄ at 2.2 Å", "note": "The lattice lengths are the unstrained crystal's, and the bare levels the strained film's.", "bare_work_function_eV": 4.62}, "fit": "3 cells of Fe₄N(111) on 4 of TiSi₂(001), with [11-2] along [110], in 78.6 Å² and 162 atoms; the film is strained by +2.9% and +2.3% in the plane and −2.9% along its normal", "values": {"work_of_separation_J_per_m2": 4.33, "shortest_distance_across_A": 2.36, "contact_potential_eV": 1.0}, "standard_errors": {}, "definitions": {"work_of_separation_J_per_m2": "The energy to part the interface into two relaxed slabs, with the film still strained.", "shortest_distance_across_A": "The shortest distance between an atom of the substrate and one of the film.", "contact_potential_eV": "The film's work function less the substrate's, on the bare faces that join."}, "search": ["the learned potential PET-MAD, with D3's dispersion, relaxed 32 placings of 2 pairs of endings, and has a work of separation of 6.21 J/m² for this one", "TiSi₂ ends, before relaxing and in one cell of its face, in TiSi₂, TiSi₂ at 2.1 Å", "Fe₄N ends, before relaxing and in one cell of its face, in Fe₄, N at 1.1 Å, Fe₄ at 2.2 Å", "the potential has no spin, and was given Cr in place of Fe", "in the search, magnetic Fe₄N kept its bulk's structure throughout"], "other_endings": ["in the same DFT with Fe₄N ending in N, Fe₄ at 1.1 Å, N at 2.2 Å, which ranks 0.86 J/m² behind: contact potential +1.86 eV and work of separation 3.47 J/m² (its joined cell's furthest atom, of Fe, moved 0.28 Å)"], "bonding": "shortest distance across 2.36 Å (Fe–Si, the film's atom first); contacts within 1.17 times their covalent radii and 0.7 Å of both atoms' shortest: Fe–Si 30.5 per nm² at 2.36–2.66 Å, Fe–Ti 15.3 per nm² at 2.57–2.73 Å", "magnetism": ["bulk Fe₄N is ferromagnetic, with 2.7 to 3.1 µB on Fe and 10.9 µB for each formula unit, which came lowest from 6 collinear starts in VASP's r²SCAN before it was relaxed, by 132 meV for each magnetic atom; longer and non-collinear orders weren't tried, and the real crystal's may differ", "in our DFT code's spheres, which differ from VASP's, its magnetic atoms nearest the interface have 2.3 to 2.8 µB on Fe, against 2.8 to 3.1 µB on Fe at the bare face; inside the slab they have 2.5 to 3.1 µB on Fe", "with spins started as in the bulk, the joined cell has 195.8 µB, and its parts 201.8"], "moments_of_the_structures_atoms_bohr_magnetons": [0.26, 0.01, 0.01, -0.0, 0.0, 0.0, 0.02, 0.0, 0.0, -0.01, 0.0, 0.0, -0.02, -0.0, 0.0, -0.23, -0.04, -0.03, 0.25, 0.01, 0.01, -0.01, 0.0, 0.0, 0.02, 0.0, 0.0, -0.01, 0.0, 0.0, -0.02, 0.0, 0.0, -0.24, -0.03, -0.03, 0.27, 0.01, 0.01, -0.01, 0.0, 0.0, 0.02, 0.0, 0.0, -0.01, 0.0, 0.0, -0.03, 0.0, 0.0, -0.09, -0.03, -0.03, 0.26, 0.01, 0.01, -0.01, 0.0, 0.0, 0.02, 0.0, 0.0, -0.01, 0.0, 0.0, -0.05, 0.0, -0.0, -0.23, -0.03, -0.03, 0.14, 3.22, 2.69, 2.67, 2.67, 0.1, 3.11, 2.57, 2.57, 2.57, 0.07, 3.11, 2.52, 2.52, 2.53, 0.07, 3.1, 2.47, 2.47, 2.44, 0.07, 3.08, 2.38, 2.37, 2.37, 0.01, 2.77, 2.3, 2.34, 2.54, 0.14, 3.22, 2.69, 2.67, 2.67, 0.1, 3.11, 2.57, 2.57, 2.57, 0.07, 3.1, 2.54, 2.54, 2.52, 0.06, 3.1, 2.45, 2.48, 2.49, 0.07, 3.1, 2.46, 2.44, 2.46, 0.02, 2.82, 2.39, 2.4, 2.31, 0.14, 3.22, 2.69, 2.67, 2.67, 0.1, 3.11, 2.57, 2.57, 2.57, 0.07, 3.11, 2.52, 2.52, 2.52, 0.06, 3.1, 2.47, 2.47, 2.48, 0.06, 3.1, 2.36, 2.37, 2.38, 0.01, 2.78, 2.38, 2.28, 2.3], "structure": {"cell_A": [[9.513, 0.0, 0.0], [4.715, 8.262, 0.0], [0.0, 0.0, 38.4]], "symbols": "Ti Si Si Ti Si Si Ti Si Si Ti Si Si Ti Si Si Ti Si Si Ti Si Si Ti Si Si Ti Si Si Ti Si Si Ti Si Si Ti Si Si Ti Si Si Ti Si Si Ti Si Si Ti Si Si Ti Si Si Ti Si Si Ti Si Si Ti Si Si Ti Si Si Ti Si Si Ti Si Si Ti Si Si N Fe Fe Fe Fe N Fe Fe Fe Fe N Fe Fe Fe Fe N Fe Fe Fe Fe N Fe Fe Fe Fe N Fe Fe Fe Fe N Fe Fe Fe Fe N Fe Fe Fe Fe N Fe Fe Fe Fe N Fe Fe Fe Fe N Fe Fe Fe Fe N Fe Fe Fe Fe N Fe Fe Fe Fe N Fe Fe Fe Fe N Fe Fe Fe Fe N Fe Fe Fe Fe N Fe Fe Fe Fe N Fe Fe Fe Fe", "substrate_atoms": 72, "positions_from_the_learned_potential_A": [[9.47, 8.26, 7.07], [2.38, 1.49, 7.09], [4.73, 2.64, 7.09], [7.09, 8.26, 9.17], [2.33, 2.75, 9.2], [4.78, 1.38, 9.2], [3.56, 2.07, 11.31], [5.95, 3.47, 11.31], [1.16, 0.66, 11.31], [5.93, 2.07, 13.4], [3.53, 0.66, 13.41], [3.59, 3.47, 13.42], [4.76, 0.0, 15.53], [2.41, 1.42, 15.52], [4.7, 2.71, 15.52], [4.8, 4.13, 17.62], [2.4, 2.75, 17.74], [4.8, 1.37, 17.71], [7.11, 4.13, 7.07], [4.74, 5.62, 7.09], [7.09, 6.77, 7.09], [4.73, 4.13, 9.17], [4.69, 6.88, 9.2], [7.13, 5.51, 9.2], [5.91, 6.2, 11.31], [8.31, 7.6, 11.31], [3.52, 4.79, 11.31], [8.29, 6.2, 13.4], [5.88, 4.79, 13.41], [5.95, 7.6, 13.42], [7.12, 4.13, 15.53], [4.76, 5.55, 15.52], [7.06, 6.84, 15.52], [7.18, 8.24, 17.62], [4.75, 6.89, 17.71], [7.16, 5.49, 17.74], [14.22, 8.26, 7.07], [7.14, 1.49, 7.09], [9.49, 2.64, 7.09], [11.85, 8.26, 9.17], [7.09, 2.75, 9.2], [9.53, 1.38, 9.2], [8.31, 2.07, 11.31], [10.71, 3.47, 11.31], [5.91, 0.66, 11.31], [1.18, 2.06, 13.4], [8.28, 0.66, 13.41], [8.35, 3.47, 13.41], [9.51, 0.0, 15.53], [7.16, 1.42, 15.52], [9.46, 2.7, 15.52], [9.57, 4.13, 17.59], [7.16, 2.76, 17.74], [9.56, 1.38, 17.74], [11.87, 4.13, 7.07], [9.5, 5.62, 7.09], [11.85, 6.77, 7.09], [9.49, 4.13, 9.17], [9.45, 6.88, 9.2], [11.89, 5.51, 9.2], [10.67, 6.2, 11.31], [13.07, 7.6, 11.31], [8.27, 4.79, 11.31], [3.54, 6.2, 13.4], [10.64, 4.79, 13.41], [10.7, 7.6, 13.41], [11.87, 4.13, 15.53], [9.52, 5.56, 15.51], [11.82, 6.84, 15.53], [7.22, 0.01, 17.63], [9.52, 6.88, 17.74], [11.91, 5.51, 17.74], [6.4, 4.13, 31.33], [4.8, 6.89, 30.27], [7.2, 2.75, 30.27], [7.19, 5.51, 30.27], [4.82, 4.13, 30.27], [7.97, 6.89, 29.2], [6.4, 4.13, 28.14], [13.52, 8.26, 28.14], [4.02, 5.51, 28.14], [6.39, 6.89, 28.14], [4.8, 6.89, 27.08], [7.97, 6.89, 26.02], [5.6, 5.51, 26.02], [5.59, 8.26, 26.02], [7.99, 4.13, 26.02], [6.4, 4.13, 24.96], [4.8, 6.89, 23.89], [7.2, 2.75, 23.89], [7.19, 5.51, 23.89], [4.82, 4.13, 23.89], [7.97, 6.89, 22.83], [6.4, 4.13, 21.77], [13.52, 8.26, 21.77], [4.02, 5.51, 21.77], [6.39, 6.89, 21.77], [4.8, 6.89, 20.71], [7.97, 6.89, 19.65], [5.6, 5.51, 19.65], [5.59, 8.26, 19.65], [7.99, 4.13, 19.65], [1.66, 1.38, 31.33], [9.57, 4.13, 30.27], [7.17, 8.26, 30.27], [2.45, 2.75, 30.27], [9.59, 1.38, 30.27], [3.23, 4.13, 29.2], [1.66, 1.38, 28.14], [8.77, 5.51, 28.14], [8.79, 2.75, 28.14], [11.16, 4.13, 28.14], [9.57, 4.13, 27.08], [3.23, 4.13, 26.02], [10.37, 2.75, 26.02], [10.36, 5.51, 26.02], [3.25, 1.38, 26.02], [1.66, 1.38, 24.96], [9.57, 4.13, 23.89], [7.17, 8.26, 23.89], [2.45, 2.75, 23.89], [9.59, 1.38, 23.89], [3.23, 4.13, 22.83], [1.66, 1.38, 21.77], [8.77, 5.51, 21.77], [8.79, 2.75, 21.77], [11.16, 4.13, 21.77], [9.57, 4.13, 20.71], [3.23, 4.13, 19.65], [10.37, 2.75, 19.65], [10.36, 5.51, 19.65], [3.25, 1.38, 19.65], [11.15, 6.89, 31.33], [4.83, 1.38, 30.27], [11.95, 5.51, 30.27], [11.93, 8.26, 30.27], [9.56, 6.89, 30.27], [8.0, 1.38, 29.2], [11.15, 6.89, 28.14], [4.03, 2.75, 28.14], [8.76, 8.26, 28.14], [6.42, 1.38, 28.14], [4.83, 1.38, 27.08], [8.0, 1.38, 26.02], [10.35, 8.26, 26.02], [5.62, 2.75, 26.02], [12.73, 6.89, 26.02], [11.15, 6.89, 24.96], [4.83, 1.38, 23.89], [11.95, 5.51, 23.89], [11.93, 8.26, 23.89], [9.56, 6.89, 23.89], [8.0, 1.38, 22.83], [11.15, 6.89, 21.77], [4.03, 2.75, 21.77], [8.76, 8.26, 21.77], [6.42, 1.38, 21.77], [4.83, 1.38, 20.71], [8.0, 1.38, 19.65], [10.35, 8.26, 19.65], [5.62, 2.75, 19.65], [12.73, 6.89, 19.65]], "relaxed_positions_A": [[9.47, 8.26, 7.07], [2.38, 1.49, 7.09], [4.73, 2.64, 7.09], [7.09, 8.26, 9.17], [2.33, 2.75, 9.2], [4.78, 1.38, 9.2], [3.56, 2.07, 11.31], [5.95, 3.47, 11.31], [1.16, 0.66, 11.31], [5.93, 2.06, 13.43], [3.52, 0.66, 13.43], [3.58, 3.47, 13.43], [4.74, -0.01, 15.57], [2.4, 1.4, 15.56], [4.69, 2.72, 15.55], [4.82, 4.11, 17.67], [2.35, 2.78, 17.74], [4.79, 1.39, 17.71], [7.11, 4.13, 7.07], [4.74, 5.62, 7.09], [7.09, 6.77, 7.09], [4.73, 4.13, 9.17], [4.69, 6.88, 9.2], [7.13, 5.51, 9.2], [5.91, 6.2, 11.31], [8.31, 7.6, 11.31], [3.52, 4.79, 11.31], [8.28, 6.2, 13.43], [5.88, 4.79, 13.43], [5.94, 7.6, 13.43], [7.11, 4.12, 15.57], [4.76, 5.53, 15.55], [7.04, 6.85, 15.57], [7.13, 8.27, 17.69], [4.72, 6.86, 17.7], [7.17, 5.52, 17.73], [14.22, 8.26, 7.07], [7.14, 1.49, 7.09], [9.49, 2.64, 7.09], [11.85, 8.26, 9.17], [7.09, 2.75, 9.2], [9.53, 1.38, 9.2], [8.31, 2.07, 11.31], [10.71, 3.47, 11.31], [5.91, 0.66, 11.31], [1.17, 2.06, 13.43], [8.28, 0.66, 13.43], [8.33, 3.47, 13.43], [9.5, -0.01, 15.57], [7.15, 1.39, 15.56], [9.45, 2.71, 15.55], [9.53, 4.12, 17.64], [7.17, 2.73, 17.73], [9.5, 1.43, 17.74], [11.87, 4.13, 7.07], [9.5, 5.62, 7.09], [11.85, 6.77, 7.09], [9.49, 4.13, 9.17], [9.45, 6.88, 9.2], [11.89, 5.51, 9.2], [10.67, 6.2, 11.31], [13.07, 7.6, 11.31], [8.27, 4.79, 11.31], [3.53, 6.19, 13.42], [10.64, 4.79, 13.42], [10.69, 7.6, 13.43], [11.86, 4.12, 15.56], [9.52, 5.54, 15.54], [11.8, 6.84, 15.56], [7.17, -0.04, 17.7], [9.45, 6.84, 17.73], [11.89, 5.48, 17.74], [6.44, 4.15, 31.16], [4.84, 6.9, 30.1], [7.24, 2.77, 30.1], [7.23, 5.53, 30.1], [4.86, 4.15, 30.1], [8.01, 6.9, 29.04], [6.44, 4.15, 27.98], [13.56, 8.28, 27.98], [4.06, 5.53, 27.98], [6.43, 6.9, 27.98], [4.84, 6.9, 26.92], [8.01, 6.9, 25.85], [5.64, 5.53, 25.85], [5.63, 8.28, 25.85], [8.03, 4.15, 25.85], [6.44, 4.15, 24.79], [4.85, 6.91, 23.8], [7.25, 2.79, 23.76], [7.24, 5.53, 23.77], [4.84, 4.15, 23.79], [8.01, 6.9, 22.73], [6.39, 4.17, 21.72], [13.51, 8.27, 21.73], [4.09, 5.51, 21.71], [6.42, 6.94, 21.71], [4.83, 6.92, 20.73], [7.97, 6.91, 19.72], [5.71, 5.62, 19.59], [5.48, 8.4, 19.73], [7.81, 4.14, 19.76], [1.7, 1.4, 31.16], [9.61, 4.15, 30.1], [7.22, 8.28, 30.1], [2.49, 2.77, 30.1], [9.63, 1.4, 30.1], [3.27, 4.15, 29.04], [1.7, 1.4, 27.98], [8.81, 5.53, 27.98], [8.83, 2.77, 27.98], [11.2, 4.15, 27.98], [9.61, 4.15, 26.92], [3.27, 4.15, 25.85], [10.41, 2.77, 25.85], [10.4, 5.53, 25.85], [3.29, 1.4, 25.85], [1.7, 1.4, 24.79], [9.61, 4.16, 23.77], [7.21, 8.27, 23.79], [2.48, 2.78, 23.78], [9.63, 1.41, 23.76], [3.25, 4.16, 22.74], [1.72, 1.42, 21.69], [8.84, 5.53, 21.68], [8.84, 2.79, 21.67], [11.17, 4.17, 21.7], [9.61, 4.17, 20.56], [3.26, 4.15, 19.76], [10.43, 2.64, 19.68], [10.44, 5.66, 19.64], [3.28, 1.55, 19.62], [11.19, 6.9, 31.16], [4.87, 1.4, 30.1], [11.99, 5.53, 30.1], [11.97, 8.28, 30.1], [9.6, 6.9, 30.1], [8.04, 1.4, 29.04], [11.19, 6.9, 27.98], [4.07, 2.77, 27.98], [8.8, 8.28, 27.98], [6.46, 1.4, 27.98], [4.87, 1.4, 26.92], [8.04, 1.4, 25.85], [10.39, 8.28, 25.85], [5.66, 2.77, 25.85], [12.77, 6.9, 25.85], [11.19, 6.9, 24.79], [4.87, 1.41, 23.8], [11.98, 5.53, 23.77], [11.97, 8.31, 23.79], [9.6, 6.91, 23.77], [8.04, 1.42, 22.73], [11.19, 6.91, 21.7], [4.1, 2.81, 21.71], [8.74, 8.32, 21.74], [6.45, 1.39, 21.7], [4.85, 1.4, 20.74], [7.99, 1.38, 19.71], [10.22, 8.17, 19.74], [5.74, 2.71, 19.63], [12.74, 6.75, 19.67]], "largest_force_eV_per_A": 0.048}, "run_times": ["structure search with the learned potential PET-MAD and D3 (162 atoms): 240 s on 16 vCPUs (AMD EPYC).", "r²SCAN+rVV10 relaxation of a slab in our DFT code, 5 runs (72 to 162 atoms): 52 to 3,900 s each on 16 vCPUs (AMD EPYC, Intel Xeon).", "r²SCAN+rVV10 single point of a slab in our DFT code, 2 runs (162 atoms): 1,273 to 1,597 s each on 60 vCPUs (AMD EPYC).", "r²SCAN+rVV10 single point of a slab in our DFT code, 3 runs (72 to 90 atoms): 19 to 1,884 s each on 16 vCPUs (AMD EPYC, Intel Xeon)."]}